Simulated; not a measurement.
{"property": "local vibrational modes of a defect", "host": "germanium", "formula": "Ge", "defect": "a vacancy of Ge paired with an interstitial F", "symbol": "v_Ge–F_i", "charge": "-1", "space_group_of_the_host": "Fd-3m", "series": ["Local modes of an interstitial F paired with another defect, in germanium", "Local modes of v_Ge–F_i in germanium, by charge", "Local modes of v_Ge–F_i(-1) across hosts"], "method": "Every value is calculated by DFT, and not measured, in the plane-wave PAW program VASP 6.6.1, and is in the meta-GGA r²SCAN unless it's under another method's name. The cell has 64 sites, on the measured lattice (at 298 K, doi:10.1107/S0021889875010965), with a shifted 2×2×2 k-mesh, a cutoff of 500 eV and the PAW files F_GW_new and Ge_d. Its charge has a uniform background, and its forces no correction for that. Each run began with a rough one in PBEsol, from neutral atoms, whose mismatch in charge can set off a BRMIX warning there. The form and spin that it starts from were the lowest at this charge in HSE06, in a search of many sites, shapes and spins in our DFT code, on an earlier build, in which this charge is stable for some Fermi levels. That leaves out states whose carrier spreads into the host's bands. Such a search misses a lower form in about 4% of cases. r²SCAN relaxed that start, and moved the light atom (F#1) by ±0.02 Å along three axes. The other force constants began as the perfect supercell's in r²SCAN, with guessed springs for new bonds. Those that a local mode needs were then calculated, by further moves along it, until at least 95% of it lay along calculated moves. That analysis is by our own code. To compare methods, r²SCAN, the screened hybrid HSE06 and the GGAs PBEsol and RPBE were each set to relax the defect in a cell of 64 sites with one k-point, and to move it there along the highest of those modes, up to three (only the highest of a degenerate set), allowing for a small change in their shape. All keep that one lattice. Each method's own would change its values. There is no dispersion term, spin–orbit coupling, temperature or zero-point expansion of the lattice.", "lab_check": "For modes of heavier atoms, r²SCAN passed a check against 45 measured lines in semiconductors, with none in an oxide. It found no mode for one. Its harmonic values of the rest were 2.0% off on average and 9% at worst, and its changes between defects in one host were 8% off, with the right sign in 269 of the 270 that were over 3%. HSE06 was about 2% off, and PBEsol and RPBE 3 to 4% too low. Over both H and heavier atoms, 45 isotope shifts were 4.6% off. Most of the measured lines were read in abstracts, reviews and tables, and no mode in a gap of the host's bands was among them.", "known_error": "No larger cell was tried in this host. In silicon, a cell of this size with this k-mesh mostly gave wavenumbers up to 3% lower than one of 216 sites, and another structure for H beside Pt or Ag. Harder PAW files at 950 eV changed 115 defects' modes by 0.5% on average and 7% at most. Moving every atom changed three defects' by at most 0.2%. A mode near a band's edge can count as local in one cell and not in another, and one can be missed if it's weakly localised, above all in a gap, or if it lies mostly on a displaced neighbour. Under 1,000 cm⁻¹ HSE06's values, which come from its forces, are now and then rough. ", "definitions": "A local mode here lies outside the perfect crystal's phonon bands (over 1% above their top, or in a gap and 2.5% clear of them), and has at least 30% of its kinetic energy on the light atoms and their neighbours. The defect's other atoms may have modes of their own, which are given apart, and only where they were calculated and lie over 2% above the bands. The point group is that of the atoms within about 3 Å of the defect, to 0.05 Å. Modes that it makes degenerate are given as one, at their mean, since the cell's shape and its k-points can split them, and can lower the point group too. Wavenumbers are harmonic unless they're called anharmonic, and are for each element's commonest isotope. Whether a mode shows in infrared absorption or Raman scattering isn't calculated. A light atom's force constants and own wavenumbers are with every other atom held, along its three principal axes, and aren't lines of a spectrum. Its quartiles are those of the wavenumbers among which its kinetic energy along that axis is shared once all atoms move. Inside the host's bands these are rough, since they rest mostly on the perfect crystal's force constants, and are no sharp lines. A small v is a vacancy.", "notes": ["In the search another spin lay within about 0.1 eV, so its spin is undecided.", "In r²SCAN an empty level lies only 0.24 eV above a filled one of the same spin, which can soften its modes too much.", "At this structure r²SCAN puts a net spin of 0 μB lower, by 0.28 eV, so this may not be its lowest state."], "structure_in_r²SCAN": {"shape": "One F lies between the sites, with 1 Ge at 1.80 Å. A 4-fold site of Ge is empty, 1.14 Å from the F.", "point_group": "C1, but within 0.15 Å of Cs", "atoms_Å": {"F#1": "0.000 0.000 0.000", "Ge#2": "-0.924 1.263 0.880", "Ge#3": "2.119 -1.669 0.436", "Ge#4": "-0.463 -1.646 -2.160"}, "largest_force_left_eV/Å": 0.008}, "electrons_in_r²SCAN": {"net_spin_μB": 2, "moments_in_the_atoms'_spheres_μB": {"Ge#3": 0.22, "Ge#4": 0.21}, "least_gap_within_one_spin_at_the_k_point_eV": 0.24, "energies_of_other_net_spins_above_it_unrelaxed_with_64_sites_and_one_k_point_eV": {"0 μB, with every electron paired (opposed spins weren't tried, and may lie lower)": -0.28, "4 μB": 1.07}}, "top_of_the_host's_phonon_bands_in_r²SCAN": "297 cm⁻¹, from the force constants of a perfect cell of 216 sites.", "local_modes": [{"r²SCAN_wavenumber_cm⁻¹": 569, "degeneracy": 1, "lies": "92% above the host's phonon bands", "motion": "It mainly stretches Ge#2–F#1.", "shares_of_its_kinetic_energy": {"F#1": 0.81, "Ge#2": 0.18}, "moves_for_a_longest_of_1": {"F#1": "0.53 -0.67 -0.51", "Ge#2": "-0.12 0.17 0.12"}, "changes_of_bonds_with_those_moves": {"F#1–Ge#2": 1.24}, "direction_of_F#1's_move": "7° from a ⟨111⟩ direction", "by_method_with_64_sites_and_one_k_point_cm⁻¹": {"r²SCAN": 560, "HSE06": 562, "PBEsol": 516, "RPBE": 503}, "methods'_range_as_%_of_their_mean": 11.1}], "light_atoms_in_r²SCAN": [{"atom": "F#1", "neighbours_Å": {"Ge#2": 1.796}, "principal_axes": [{"axis": "-0.53 0.67 0.52", "force_constant_eV/Å²": 18.7, "own_wavenumber_cm⁻¹": 518, "quartiles_cm⁻¹": [570, 570, 570]}, {"axis": "-0.37 -0.73 0.57", "force_constant_eV/Å²": 0.88, "own_wavenumber_cm⁻¹": 112, "quartiles_cm⁻¹": [40, 100, 130]}, {"axis": "0.76 0.11 0.64", "force_constant_eV/Å²": 0.74, "own_wavenumber_cm⁻¹": 103, "quartiles_cm⁻¹": [20, 100, 120]}]}], "bonds_by_method_with_64_sites_and_one_k_point_Å": {"F#1–Ge#2": {"r²SCAN": 1.803, "HSE06": 1.793, "PBEsol": 1.821, "RPBE": 1.84}}, "host_crystal": {"primitive_cell_Å": ["0.0000 2.8289 -2.8289", "-2.8285 -2.8288 0.0000", "0.0000 2.8289 2.8289"], "supercell_matrices": {"64 sites": [[2, 4, 2], [2, 0, 2], [2, 0, -2]]}}, "run_times": ["r²SCAN relaxation, force constants and local modes, in VASP, in the small cell, on a 2×2×2 k-mesh (64 atoms): 6,984 s on 32 vCPUs (Intel Xeon).", "r²SCAN relaxation and displacements, in VASP, in the small cell (64 atoms): 1,671 s on 32 vCPUs (Intel Xeon).", "HSE06 relaxation and displacements, in VASP, in the small cell (64 atoms): 3,499 s on 32 vCPUs (Intel Xeon).", "PBEsol relaxation and displacements, in VASP, in the small cell (64 atoms): 963 s on 32 vCPUs (AMD EPYC).", "RPBE relaxation and displacements, in VASP, in the small cell (64 atoms): 1,572 s on 32 vCPUs (AMD EPYC).", "r²SCAN single point at another spin, in VASP, in the small cell (64 atoms): 174 s on 16 vCPUs (Intel Xeon).", "r²SCAN single point at another spin, in VASP, in the small cell (64 atoms): 357 s on 32 vCPUs (AMD EPYC)."]}